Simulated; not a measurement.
{"formula": "Zr2Rh2Ge", "space_group": "C2/c", "property": "Bader charges", "method": {"name": "r²SCAN, with Bader's analysis of the density", "program": "our DFT code", "known_error": "In our tests on over 100 crystals, our DFT code's and VASP's mean charges of an element differed by 0.01 e in the median, and by about 0.3 e at most, in perchlorates, where our DFT code's match a calculation with all the electrons."}, "notes": ["A Bader charge is not an oxidation state: in a salt it's usually smaller, and in an alloy it also counts how the atoms share the space.", "Our own script averages the atoms' charges, and gives any maximum of the density on a bond between two like atoms of a non-metal or metalloid to those atoms.", "Electrons between the atoms, as in an electride, count as an atom's unless the density has a maximum there."], "values": {"mean_charges_e": {"Zr": 1.6, "Rh": -1.22, "Ge": -0.76}, "mean_basin_volumes_Å3": {"Zr": 14.1, "Rh": 20.1, "Ge": 18.5}}, "structure": {"cell": {"a": 9.364, "b": 5.718, "c": 6.794, "beta": 107.37}, "sites": [["Zr", "8f", 0.1614, 0.1138, 0.1598], ["Rh", "8f", 0.1216, 0.3829, 0.471], ["Ge", "4e", 0, 0.7273, 0.25]], "relaxed_in": "r²SCAN", "starting_structure": "a calculated one from the Alexandria database"}, "ground_state": {"method": "r²SCAN", "program": "our DFT code", "energy_above_hull_meV_per_atom": 80, "magnetic_order": "none"}, "run_times": {"this_property": ["Our DFT code, r²SCAN single point with Bader charges (10 atoms, 540 k-points): 16 s on 16 vCPUs (AMD EPYC)."]}}